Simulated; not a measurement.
{"step": "CHCHC* → CHC* + CH*", "face": "HfSi(210)", "about": "Part of a network of reactions for the thermal atomic layer deposition of HfSi on itself. The slab was cut from the crystal at rev-vdW-DF2's lattice (a = 6.878, b = 3.778, c = 5.234 Å), and is 6.0 Å thick, with its lowest 42% of atoms held and Si outermost. In rev-vdW-DF2 it had the lowest surface energy of 39 endings of 9 low-index faces that aren't polar, each in its smallest cell, at chemical potentials midway between those of the film's equilibria with its two neighbouring solids. In rev-vdW-DF2's tests of this slab with Cl, CO and an adatom, a finer k-mesh than the energies' moved an energy of adsorption by up to 0.004 eV (0.2%), a wider cell (where the site was the same) by 0.009 eV (0.5%), and more held layers by 0.07 eV (4.1%), where the percentages are of those energies' mean size.", "method": "Plane-wave PAW DFT in our DFT code. rev-vdW-DF2 made the structures and vibrations, from starts that learned potentials proposed, and r²SCAN+rVV10, optB88-vdW and RPBE are single points on those structures. optB88-vdW is close kin to rev-vdW-DF2, so their agreement shows little, and RPBE has no dispersion, so it binds large fragments too weakly. A star marks what is adsorbed. Each fragment is alone in its cell on a clean face, where a film that grows is crowded and rough. Energies are electronic, with no zero-point energy unless they say so. The slab is Hf24Si24, with its lowest 20 atoms held, in a cell of 1.07 nm² by 22.5 Å, with a dipole correction. Its k-mesh is 2×2 shifted for structures and 3×3 for energies, which are extrapolated from a Gaussian smearing of 0.2 eV. Each energy had a search for lower electronic states. rev-vdW-DF2's also tested for a magnet, and the other methods have spin only where it found one. Wavenumbers are with the slab held still, so by the reduced mass the stretch of a bond to one of its atoms is too low, by up to about half where that atom is much the lighter. Reactants and products are each at their lowest found, and apart, from runs that aren't among those timed here. Atoms count as bonded within 1.22 times the sum of their covalent radii plus 0.1 Å, and hollows of different stacking aren't told apart.", "search": "The learned potential PET-MAD began 18 scans and 40 guesses with the bonds half made, and refined the lowest, which it also tried at 24 other places. Another learned potential climbed from 32 copies of the lowest tops. DFT tried 4 of the lowest paths, and a lower one may exist. Moves between sites and conformers are taken to be faster than the step. One calculator jumped between all these structures, which is the likely cause of any warning on its trajectory's energy.", "known_errors": ["Against 15 barriers of small molecules on Ru, Rh, Ir and NiAl, derived from measurements (three are those of functionals that match molecular beams, one of them RPBE), the mean absolute error was 0.41 eV (46% of the mean size) in rev-vdW-DF2, 0.50 (55%) in r²SCAN+rVV10, 0.35 (39%) in optB88-vdW and 0.16 (18%) in RPBE. On average rev-vdW-DF2 put the 7 from the gas 0.56 eV (77%) too low, the 5 splittings on the surface 0.29 eV (31%) too low and the 3 recombinations 0.28 eV (22%) too high. In rev-vdW-DF2, 29 differences between them of over 0.2 eV (0.87 on average) were 58% off, and 86% had the right sign. So rev-vdW-DF2 missed our pass mark (0.2 eV and 25%, with differences under 50% off and 85% right in sign). RPBE met it. Trends between faces are barely tested. No measured case had a halogen, a precursor or a large ligand, or was on Mo or a silicide.", "A random 162 steps were searched again on PET-MAD alone, about three times as hard and from another seed. In rev-vdW-DF2 its top was over 0.1 eV lower (about 14% of a typical barrier) in 24, and that much higher in 11. Only 10 of the lower ones were converged saddles that lead to the products, and those were at most 0.5 eV lower.", "As a test of the program alone, VASP made r²SCAN+rVV10 single points on the same structures for 1099 steps of smaller fragments without spin. Its barriers differed from our DFT code's by a mean 0.004 eV (0.6% of their mean size), and by at most 0.03."], "outcome": "The top is a saddle that was converged on DFT's forces, with a negative curvature along its mode. DFT relaxations from its two sides gave the structures before and after it. Those could stop at 0.05 eV/Å, so either may be a shelf and no true minimum.", "top_above_the_reactants_eV": {"rev-vdW-DF2": 1.68, "r²SCAN+rVV10": 1.76, "optB88-vdW": 1.66, "RPBE": 1.62, "range": "0.14 eV, 8% of their mean size (0.10 eV without RPBE)"}, "reaction_energy_eV": {"rev-vdW-DF2": 0.7, "r²SCAN+rVV10": 0.64, "optB88-vdW": 0.69, "RPBE": 0.67, "range": "0.06 eV, 9% of their mean size (0.06 eV without RPBE)", "signs": "agree"}, "rates": {"about": "By transition-state theory, at kT/h over the highest in free energy of the top and the two sides, with no tunnelling, diffusion or count of equivalent paths. Where two fragments meet, a constant is per site, and is to be multiplied by both coverages. The adsorbate's atoms vibrate harmonically on a rigid slab, with imaginary modes and those under 50 cm⁻¹ raised to that, which understates the entropy of what is loosely bound.", "°C": [200, 300, 400], "forward": {"rev-vdW-DF2_zero_point_change_to_the_top_eV": -0.11, "rev-vdW-DF2_prefactor_over_the_top_at_300_°C_per_s": "2.5e+13", "log10_rate_constant_per_s": {"rev-vdW-DF2": [-3.4, -0.3, 1.8], "r²SCAN+rVV10": [-4.2, -1.1, 1.2], "optB88-vdW": [-3.2, -0.2, 1.9], "RPBE": [-2.8, 0.2, 2.2], "range": [1.4, 1.3, 1.0], "range_without_RPBE": [1.0, 0.9, 0.7]}}, "backward": {"rev-vdW-DF2_zero_point_change_to_the_top_eV": -0.01, "rev-vdW-DF2_prefactor_over_the_top_at_300_°C_per_s": "1.3e+13", "log10_rate_constant_per_s": {"rev-vdW-DF2": [2.8, 4.6, 5.9], "r²SCAN+rVV10": [1.2, 3.3, 4.8], "optB88-vdW": [2.8, 4.6, 5.9], "RPBE": [3.0, 4.8, 6.1], "range": [1.8, 1.5, 1.3], "range_without_RPBE": [1.6, 1.3, 1.1]}}}, "in_rev-vdW-DF2": {"apart": {"CHCHC*": "C to 2 Hf and 1 Si (×2); C to 1 Hf", "CH*": "C to 2 Hf and 1 Si", "CHC*": "C to 2 Hf and 1 Si (×2)"}, "along_the_path": {"before": {"eV_against_the_top_on_the_structures_mesh": -1.15, "parting_C2–C4_Å": 1.4, "bonded": "C to 2 Hf and 1 Si; C to 1 Hf; C to 2 Hf"}, "top": {"eV_against_the_top_on_the_structures_mesh": 0.0, "parting_C2–C4_Å": 2.09, "bonded": "C to 2 Hf and 1 Si (×2); C to 1 Hf"}, "after": {"eV_against_the_top_on_the_structures_mesh": -0.79, "parting_C2–C4_Å": 3.29, "bonded": "C to 2 Hf and 1 Si (×3)"}}, "at_the_top": {"bonds_to_the_slab_Å": {"C1–Hf(s)": [2.15, 2.36], "C1–Si(s)": [2.19], "C2–Hf(s)": [2.28], "C4–Si(s)": [1.9], "C4–Hf(s)": [2.23, 2.33]}, "own_bonds_Å": {"C1–C2": 1.33, "C2–H3": 1.09, "C4–H5": 1.1}, "bader_charge_e": -2.39, "bader_charges_e": {"C1": -0.88, "C2": -0.3, "H3": 0.09, "C4": -1.36, "H5": 0.06}, "work_function_eV": {"clean": 4.4, "with_it": 4.25}, "d_band_centre_of_the_bonded_atoms_when_clean_eV": 1.4, "largest_move_of_a_slab_atom_Å": 0.23, "wavenumbers_cm-1": "318i 173 301 323 391 399 468 532 600 639 864 965 1384 2992 3128", "structure_Å": "C1 0.00 0.00 0.98; C2 0.18 1.21 1.51; H3 0.54 1.61 2.46; C4 -1.03 2.81 0.93; H5 -1.18 2.93 2.01; Hf(s) 0.11 1.63 -0.73; Hf(s) -0.44 -1.61 -0.37; Si(s) 1.93 -0.40 0.03; Hf(s) -2.82 2.95 -0.39; Si(s) -0.49 4.39 0.05"}}, "run_times": ["a search for a fragment's poses with the learned potential PET-MAD (53 atoms): 312 s on 16 vCPUs (Intel Xeon).", "a search for a step's saddles with the learned potential PET-MAD (53 atoms): 429 s on 16 vCPUs (AMD EPYC).", "rev-vdW-DF2 search for a saddle and its ends in our DFT code, with the learned potential PET-MAD choosing the steps, 2 runs (53 atoms): 445 to 533 s each on 16 vCPUs (AMD EPYC, Intel Xeon).", "rev-vdW-DF2 relaxation of a slab in our DFT code (48 atoms): 69 s on 16 vCPUs (Intel Xeon).", "rev-vdW-DF2 single point on a slab in our DFT code, with a search for lower electronic states, 3 runs (48 to 53 atoms): 25 to 248 s each on 16 vCPUs (AMD EPYC, Intel Xeon).", "r²SCAN+rVV10 single point on a slab in our DFT code, with a search for lower electronic states, 2 runs (48 to 53 atoms): 90 to 339 s each on 16 vCPUs (AMD EPYC, Intel Xeon).", "optB88-vdW single point on a slab in our DFT code, with a search for lower electronic states, 2 runs (48 to 53 atoms): 39 to 50 s each on 16 vCPUs (AMD EPYC).", "RPBE single point on a slab in our DFT code, with a search for lower electronic states, 2 runs (48 to 53 atoms): 24 to 44 s each on 16 vCPUs (AMD EPYC).", "searches for saddles and their ends with a learned potential, and not DFT (53 atoms): 20 s on one shared H100.", "rev-vdW-DF2 force constants of an adsorbate by finite differences in our DFT code (53 atoms): 318 s on 16 vCPUs (AMD EPYC)."]}